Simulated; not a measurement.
{"title": "The residual resistivity of TiN (rock salt) with Ru on sites of Ti, 2.9 for each 100 of all its sites, which is 6% of its Ti sites", "composition, at.%": {"Ti": 47.1, "N": 50.0, "Ru": 2.9}, "the perfect crystal": "TiN (rock salt), Fm-3m (225)", "series": ["The residual resistivity of TiN (rock salt) with Ru on sites of Ti", "The residual resistivity of TiN (rock salt) with defects, about 3 for each 100 of all the crystal's sites", "The residual resistivity of nitrides with Ru on sites of the other element, about 3 for each 100 of all the crystal's sites"], "method": "The Kubo–Greenwood formula, summed by our own script on the levels and velocities of plane-wave PAW DFT in VASP 6.6.1, in r²SCAN, PBEsol and LDA, all on structures that PBEsol relaxed at 520 eV on 2×2×2 k-points. Each method has one self-consistent run on each cell, on 8 other inequivalent k-points, at 400 eV, with a Gaussian smearing of 0.1 eV and the PBE PAW datasets N, Ti_pv and Ru. The runs have no spin, and no moments were tried. A periodic cell conducts perfectly by itself, so each one's conductivity, as a mean over directions, was summed with an added scattering rate η of 0.1 to 0.5 eV (a Lorentzian's half width), and fitted to 1/(ρ + aη) + cη. The result is the cells' mean ρ, and the extrapolation is our own. The atoms are at rest, so it leaves out phonons, as well as grain boundaries, surfaces, spin–orbit coupling and localisation beyond the cell.", "structures found by": "Three supercells of different shapes each had 104 Ti and 104 N sites. In each, 6 random Ti atoms were replaced by Ru. Each cell was shaken and relaxed on the learned potential PET-MAD, and PBEsol then relaxed its atoms and its cell. The disorder is frozen in, and wasn't annealed. We didn't calculate whether the crystal would hold so much, or would hold it in this form, so a real film may instead have other defects, clusters or a second phase.", "our tests": "We compared about 680 of our results with about 3 defects for each 100 sites, in PBEsol, with the dilute limit by another method and program, which they needn't match exactly. In hosts with ample carriers, about 530 defects with no spin gave a median of 0.99 times that limit, with four fifths between 0.78 and 1.22 times, and all between 0.3 and 2.5. Another 70 weak scatterers, whose limit is under 5 µΩ·cm, gave 0.8 to 2.3 times, and 34 that were run with spin 0.2 to 1.9. In semimetals and other hosts with few carriers, 46 gave 0.1 to 3.3 times. That leaves out the cases that we call unresolved and ten whose guests lay in another place, and no larger amount was compared. The functionals share these errors, so their spread is no bound on them.", "lab check": "This method narrowly passed its lab check on crystals. r²SCAN (or PBEsol, for three with moments) was off by a factor of 1.32 on average, where our limit for passing is 1.35, against the measured residual resistivities of 21 crystals with 2 to 26% of vacancies or solutes. It gave 0.6 to 1.3 times the measured value, but 3.5 times for one nitride whose perfect crystal is unstable. It put in the right order all ten pairs that differ only in amount, and whose measured values differ by over 20%. None had interstitials or exchanged atoms, and none was of NiAl, TiN, Ru, Mo, Rh or Ir.", "results": {"r²SCAN": {"the residual resistivity, in µΩ·cm": 35.2, "the same from each cell alone, µΩ·cm": [42.7, 32.0, 30.9], "the same from η of 0.2 to 0.6 eV, µΩ·cm": 37.8, "the same for the perfect crystal, which should give zero, µΩ·cm": 0.2, "states at the Fermi level, per eV and atom": 0.4, "the perfect crystal's states there": 0.41}, "PBEsol": {"the residual resistivity, in µΩ·cm": 35.5, "the same from each cell alone, µΩ·cm": [42.9, 32.0, 31.5], "the same from η of 0.2 to 0.6 eV, µΩ·cm": 37.9, "the same for the perfect crystal, which should give zero, µΩ·cm": 0.2, "states at the Fermi level, per eV and atom": 0.42, "the perfect crystal's states there": 0.42}, "LDA": {"the residual resistivity, in µΩ·cm": 35.6, "the same from each cell alone, µΩ·cm": [43.0, 32.1, 31.6], "the same from η of 0.2 to 0.6 eV, µΩ·cm": 38.0, "the same for the perfect crystal, which should give zero, µΩ·cm": 0.2, "states at the Fermi level, per eV and atom": 0.42, "the perfect crystal's states there": 0.42}}, "the methods' range, as % of their mean": 1, "the resistivity over the number of defects for each 100 of all the sites, µΩ·cm": {"r²SCAN": 12, "PBEsol": 12, "LDA": 12}, "each element's rough share of the states at the Fermi level within the atoms' spheres, in r²SCAN, %": {"Ti": 84, "N": 11, "Ru": 5}, "the relaxed cells, in PBEsol": {"density, g/cm³": 5.77, "the perfect crystal's density, g/cm³": 5.51, "swelling over the perfect crystal with as many sites, % by volume (unsure by 0.5 points or more)": 0.2, "the largest principal strain of any cell against the perfect crystal, at equal volumes, % (unsure by up to 2 points)": 0.2, "rms move of the atoms from their sites, Å": 0.04, "shortest and typical distance from an atom of the first element to the nearest of the second, Å": {"Ru–Ru": [3.11, 4.53], "Ru–Ti": [2.8, 2.86], "Ru–N": [2.09, 2.12], "Ti–Ti": [2.87, 2.93], "Ti–N": [2.01, 2.09], "N–N": [2.87, 2.95]}}, "the first cell": {"vectors, Å": [[6.323, -8.429, 6.323], [-10.526, -6.314, -0.001], [4.215, -6.323, -10.539]], "atoms, Å": [["N", -2.09, -16.86, -4.18], ["N", -2.11, -8.42, -8.42], ["N", 6.33, -14.75, -2.14], ["N", 8.44, -12.65, -2.11], ["N", 0.0, -16.9, -2.12], ["N", 2.1, -10.53, -6.32], ["N", 4.22, -8.43, -6.33], ["N", -4.19, -12.65, -6.3], ["N", -0.01, -14.76, -4.26], ["N", 2.11, -12.64, -4.21], ["N", 4.22, -10.53, -4.21], ["N", -4.2, -14.75, -4.22], ["N", 2.18, -14.75, -2.11], ["N", 4.21, -12.65, -2.1], ["N", 6.32, -10.53, -2.11], ["N", -2.08, -14.75, -2.12], ["N", -4.21, -8.42, -6.33], ["N", 4.19, -14.75, 0.0], ["N", 6.32, -12.61, 0.0], ["N", -2.1, -16.85, 0.0], ["N", -2.1, -10.52, -6.33], ["N", 0.0, -8.45, -6.32], ["N", 2.14, -6.33, -6.31], ["N", -6.31, -10.54, -6.31], ["N", -2.1, -12.65, -4.21], ["N", 0.01, -10.53, -4.2], ["N", 2.11, -8.43, -4.25], ["N", 4.21, -6.33, -4.21], ["N", -4.21, -10.53, -4.22], ["N", 0.0, -12.62, -2.11], ["N", 2.11, -10.58, -2.11], ["N", 4.21, -8.43, -2.11], ["N", -4.21, -12.64, -2.11], ["N", -0.01, -14.74, 0.02], ["N", 2.11, -12.64, -0.01], ["N", 4.21, -10.54, -0.01], ["N", -4.2, -14.74, 0.0], ["N", -4.21, -6.32, -4.22], ["N", 4.23, -12.64, 2.1], ["N", 6.32, -10.54, 2.11], ["N", -2.1, -14.74, 2.11], ["N", -2.1, -8.42, -4.22], ["N", 0.01, -6.33, -4.19], ["N", 2.1, -4.23, -4.22], ["N", -6.32, -8.42, -4.22], ["N", -2.09, -10.53, -2.11], ["N", -0.04, -8.4, -2.11], ["N", 2.11, -6.31, -2.11], ["N", -6.32, -10.53, -2.12], ["N", -2.1, -12.64, 0.0], ["N", 0.01, -10.53, -0.01], ["N", 2.12, -8.42, 0.02], ["N", 4.22, -6.32, 0.0], ["N", -4.21, -10.54, 0.0], ["N", 0.0, -12.64, 2.11], ["N", 2.12, -10.53, 2.1], ["N", 4.22, -8.42, 2.11], ["N", -4.2, -12.64, 2.1], ["N", -6.32, -6.32, -2.1], ["N", 2.12, -12.64, 4.22], ["N", 4.22, -10.53, 4.22], ["N", -4.21, -14.8, 4.22], ["N", -4.22, -8.42, -2.1], ["N", -2.1, -6.32, -2.12], ["N", 0.0, -4.23, -2.11], ["N", -8.41, -8.4, -2.11], ["N", -2.1, -8.43, 0.0], ["N", 0.01, -6.33, 0.0], ["N", 2.11, -4.21, 0.01], ["N", -6.32, -8.42, 0.01], ["N", -2.11, -10.53, 2.11], ["N", 0.0, -8.43, 2.1], ["N", 2.12, -6.33, 2.11], ["N", -6.31, -10.53, 2.09], ["N", -2.03, -12.64, 4.22], ["N", 0.0, -10.53, 4.21], ["N", 2.12, -8.42, 4.21], ["N", 4.25, -6.27, 4.22], ["N", -0.02, -16.87, -6.32], ["N", -6.32, -4.21, 0.01], ["N", 6.33, -16.86, -4.21], ["N", 8.44, -14.74, -4.22], ["N", 0.01, -18.96, -4.17], ["N", -4.21, -6.32, 0.0], ["N", -2.1, -4.21, 0.0], ["N", 0.01, -2.09, 0.01], ["N", -8.42, -6.31, -0.04], ["N", -4.21, -8.43, 2.11], ["N", -2.1, -6.32, 2.1], ["N", 0.01, -4.21, 2.11], ["N", -4.19, -14.77, -8.43], ["N", 2.11, -14.75, -6.32], ["N", 4.22, -12.64, -6.33], ["N", 6.27, -10.54, -6.33], ["N", -2.09, -14.66, -6.34], ["N", 2.1, -16.86, -4.22], ["N", 4.22, -14.75, -4.21], ["N", 6.33, -12.64, -4.22], ["N", -2.1, -12.64, -8.44], ["N", 0.0, -10.53, -8.43], ["N", 2.11, -8.42, -8.43], ["N", 4.16, -6.33, -8.44], ["N", -4.2, -10.49, -8.44], ["N", 0.0, -12.65, -6.32], ["Ti", 6.29, -12.63, -6.32], ["Ti", 2.1, -18.95, -4.22], ["Ti", 4.21, -16.86, -4.2], ["Ti", 6.33, -14.75, -4.31], ["Ti", 8.44, -12.65, -4.2], ["Ti", 0.05, -12.64, -8.44], ["Ti", 2.1, -10.53, -8.43], ["Ti", 4.22, -8.43, -8.41], ["Ti", 0.0, -14.69, -6.39], ["Ti", 2.13, -12.64, -6.31], ["Ti", 4.15, -10.53, -6.32], ["Ti", 0.0, -16.86, -4.22], ["Ti", 2.1, -14.76, -4.24], ["Ti", 4.22, -12.64, -4.2], ["Ti", 6.33, -10.53, -4.22], ["Ti", 0.02, -19.03, -2.04], ["Ti", 2.1, -16.77, -2.11], ["Ti", 4.32, -14.74, -2.1], ["Ti", 6.33, -12.62, -2.11], ["Ti", -2.09, -10.52, -8.43], ["Ti", 0.01, -8.44, -8.44], ["Ti", 2.02, -6.31, -8.43], ["Ti", -4.19, -14.78, -6.32], ["Ti", -2.11, -12.56, -6.31], ["Ti", 0.03, -10.59, -6.32], ["Ti", 2.11, -8.43, -6.39], ["Ti", 4.28, -6.32, -6.32], ["Ti", -2.1, -14.77, -4.26], ["Ti", 0.0, -12.63, -4.2], ["Ti", 2.11, -10.52, -4.21], ["Ti", 4.23, -8.43, -4.25], ["Ti", -2.12, -16.88, -2.05], ["Ti", 2.1, -12.73, -2.11], ["Ti", 4.23, -10.54, -2.1], ["Ti", 0.02, -16.87, -0.01], ["Ti", 2.05, -14.75, 0.01], ["Ti", 4.21, -12.64, -0.01], ["Ti", 6.32, -10.48, -0.01], ["Ti", -4.22, -10.52, -6.33], ["Ti", -2.12, -8.45, -6.33], ["Ti", 2.11, -4.22, -6.34], ["Ti", -4.19, -12.65, -4.14], ["Ti", -2.09, -10.52, -4.22], ["Ti", 0.0, -8.43, -4.22], ["Ti", 2.11, -6.33, -4.2], ["Ti", -4.2, -14.76, -2.12], ["Ti", -2.1, -12.63, -2.11], ["Ti", 0.02, -10.46, -2.1], ["Ti", 4.22, -6.31, -2.09], ["Ti", -2.1, -14.73, 0.04], ["Ti", 0.01, -12.61, -0.01], ["Ti", 2.11, -10.53, 0.0], ["Ti", 4.22, -8.43, 0.02], ["Ti", -2.11, -16.86, 2.09], ["Ti", 0.01, -14.74, 2.17], ["Ti", 2.11, -12.65, 2.09], ["Ti", 4.23, -10.53, 2.09], ["Ti", -6.32, -10.54, -4.23], ["Ti", -4.2, -8.41, -4.24], ["Ti", -2.1, -6.32, -4.21], ["Ti", 0.01, -4.22, -4.21], ["Ti", -4.2, -10.53, -2.1], ["Ti", -2.17, -8.43, -2.12], ["Ti", 0.0, -6.3, -2.04], ["Ti", 2.1, -4.16, -2.1], ["Ti", -4.21, -12.65, -0.07], ["Ti", -2.1, -10.53, 0.0], ["Ti", 0.02, -8.45, 0.0], ["Ti", 2.12, -6.31, 0.0], ["Ti", -4.21, -14.74, 2.12], ["Ti", -2.1, -12.62, 2.11], ["Ti", 0.01, -10.54, 2.09], ["Ti", 2.12, -8.4, 2.17], ["Ti", 4.21, -6.32, 2.09], ["Ti", -2.11, -14.74, 4.15], ["Ti", 0.07, -12.64, 4.22], ["Ti", 2.1, -10.54, 4.22], ["Ti", 4.22, -8.46, 4.2], ["Ti", -6.3, -8.43, -2.11], ["Ti", -4.2, -6.32, -2.11], ["Ti", -2.12, -4.21, -2.11], ["Ti", 0.01, -2.18, -2.1], ["Ti", -6.33, -10.52, -0.05], ["Ti", -4.21, -8.42, 0.03], ["Ti", -2.11, -6.32, -0.02], ["Ti", 0.02, -4.2, -0.01], ["Ti", -4.21, -10.54, 2.1], ["Ti", -2.11, -8.44, 2.12], ["Ti", 0.0, -6.31, 2.08], ["Ti", 2.12, -4.28, 2.11], ["Ti", -2.07, -10.54, 4.22], ["Ti", 0.01, -8.42, 4.22], ["Ti", -8.42, -8.43, 0.01], ["Ti", -6.32, -6.31, -0.03], ["Ti", -4.22, -4.21, 0.01], ["Ti", -2.1, -2.1, 0.03], ["Ti", -4.2, -14.74, 6.3], ["Ti", -6.3, -8.44, 2.12], ["Ru", -2.14, -16.76, -6.31], ["Ru", -4.24, -12.63, -8.45], ["Ru", 0.06, -14.77, -2.13], ["Ru", 0.0, -6.32, -6.31], ["Ru", 2.07, -8.45, -2.12], ["Ru", -4.14, -12.68, 4.24]]}, "run_times": ["relaxations with the learned potential PET-MAD, and not DFT, 4 runs (208 atoms): 21 to 31 s each on 4 vCPUs (AMD EPYC).", "PBEsol relaxation, in VASP, 4 runs (208 atoms): 1,105 to 3,838 s each on 32 vCPUs (AMD EPYC).", "r²SCAN single point with optical matrix elements, in VASP, 6 runs (208 atoms): 1,926 to 3,394 s each on 32 vCPUs (AMD EPYC, Intel Xeon).", "PBEsol single point with optical matrix elements, in VASP, 6 runs (208 atoms): 1,617 to 3,671 s each on 32 vCPUs (AMD EPYC).", "LDA single point with optical matrix elements, in VASP, 6 runs (208 atoms): 1,536 to 3,118 s each on 32 vCPUs (AMD EPYC)."]}